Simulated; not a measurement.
{"formula": "BaPt2As2", "space_group": "P2_1/m", "property": "band gap", "method": {"name": "HSE06, without phonons or spin–orbit coupling", "program": "dft", "known_error": "In our tests HSE06 closed several narrow gaps, of up to 0.3 eV, and an optical one of 0.75 eV. A zero can also be false where the real crystal has a lower symmetry."}, "caution": "The crystal's structure or ground state is in some doubt; see the notes after the results.", "values": {"band_gap_eV": 0.0, "band_gap_with_spin_orbit_eV": null}, "structure": {"cell": {"a": 4.633, "b": 4.554, "c": 10.035, "beta": 90.28}, "sites": [["Ba", "2e", 0.2455, 0.25, 0.2481], ["Pt", "2e", 0.2502, 0.25, 0.8901], ["Pt", "2e", 0.6973, 0.25, 0.4948], ["As", "2e", 0.2234, 0.25, 0.6219], ["As", "2e", 0.7505, 0.25, -0.0012]], "relaxed_in": "r²SCAN", "starting_structure": "a calculated one from the Alexandria database"}, "ground_state": {"method": "r²SCAN", "program": "dft", "energy_above_hull_meV_per_atom": 63, "band_gap_eV": 0.0, "band_gap_with_spin_orbit_eV": 0.0, "magnetic_order": "none"}, "notes_on_the_results": {"notes": ["HSE06 with spin–orbit coupling wasn't run, since so plain a metal would have no gap with it either.", "The remaining notes are on the crystal's structure and ground state.", "Another structure of this formula, one built by analogy with a form of BaPd₂As₂, in space group I4/mmm, lies 8 meV per atom below the crystal."]}, "run_times": {"this_property": ["HSE06 single point with band energies (10 atoms, 72 k-points, bands at 5 k-points): 33 s on 16 vCPUs (AMD EPYC)."]}}